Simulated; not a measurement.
{"formula": "NiFe2O4", "space_group": "Imma", "property": "magnetic order and moments", "units": {"net spin moment": "μB per formula unit", "spin moment of Ni": "μB", "spin moment of Fe": "μB"}, "notes": ["An atom's calculated moment is the spin within a sphere whose radius is about 0.4 of its shortest bond. That isn't what is measured: in an ionic crystal it leaves out part of the ion's spin, a tenth in one test. So no difference from a measured moment is worked out.", "A ground state's magnetic order is among collinear orders.", "A ground state's net spin moment is of the spins alone.", "A ground state's spin moment of Ni is of the spin within an atomic sphere.", "A ground state's spin moment of Fe is of the spin within an atomic sphere.", "A hybrid's magnetic order is among a few collinear orders from r²SCAN's search.", "The starting structure is a calculated one from the Materials Project, with 14 atoms in the primitive cell.", "The real crystal is a cubic inverse spinel, with Ni and Fe mixed on the octahedral sites. This is an ordered model of it, in Imma, whose a and b axes lie at 45° to the cube's.", "The ground states with a U are in r²SCAN+U (U = 2.4 eV on Ni and 2.5 eV on Fe) and PBE+U (U = 6.2 eV on Ni and 3.5 eV on Fe).", "Each ground state has the lowest of a few collinear magnetic orders, which needn't be the real crystal's.", "A method without structure_from relaxed the crystal itself. Its time sums all of its runs on this crystal, with any search of magnetic orders. A method with structure_from starts from that ground state, whose runs its time leaves out, and so does one with relaxed_again_from, which then relaxes the crystal by its own method. Runs on elements and free atoms, which many crystals share, are mostly left out too. Machines differ, so like runs' times can differ severalfold. K-points are counted before symmetry."], "notes_on_several_methods": [{"methods": ["AM05", "BLYP", "PBE", "PBEsol", "revPBE", "RPBE", "BEEF-vdW", "optB86b-vdW", "optB88-vdW", "PBE+D3", "rev-vdW-DF2", "revPBE+D3", "vdW-DF-cx", "vdW-DF2"], "note": "The ground state's runs didn't search the filling of the open d or f shell, so a state of lower energy, perhaps with a gap, may have been missed."}], "caution": "Some of these results are doubtful; see the notes after them.", "calculated": {"GGAs": [{"method": "AM05", "program": "VASP 6.6.1", "qualified_as": {"magnetic order": "its energy against the other sort of order wasn't established"}, "values": {"magnetic order": "ferrimagnetic", "net spin moment": 1.92, "spin moment of Ni": 1.3, "spin moment of Fe": 3.4}}, {"method": "BLYP", "program": "our DFT code", "qualified_as": {"magnetic order": "its energy against the other sort of order wasn't established"}, "values": {"magnetic order": "ferrimagnetic", "net spin moment": 1.97, "spin moment of Ni": 1.39, "spin moment of Fe": 3.54}, "vCPU_hours": 14, "longest_run": "Our DFT code, BLYP relaxation (28 atoms, 150 k-points, spin-polarised, 6 steps): 18 min on 16 vCPUs (Intel Xeon)"}, {"method": "PBE", "program": "VASP 6.6.1", "qualified_as": {"magnetic order": "its energy against the other sort of order wasn't established"}, "values": {"magnetic order": "ferrimagnetic", "net spin moment": 1.97, "spin moment of Ni": 1.39, "spin moment of Fe": 3.53}}, {"method": "PBE", "program": "our DFT code", "qualified_as": {"magnetic order": "its energy against the other sort of order wasn't established"}, "values": {"magnetic order": "ferrimagnetic", "net spin moment": 1.97, "spin moment of Ni": 1.39, "spin moment of Fe": 3.53}, "vCPU_hours": 13, "longest_run": "Our DFT code, PBE relaxation (28 atoms, 150 k-points, spin-polarised, 6 steps): 8.8 min on 16 vCPUs (Intel Xeon)"}, {"method": "PBEsol", "program": "our DFT code", "qualified_as": {"magnetic order": "its energy against the other sort of order wasn't established"}, "values": {"magnetic order": "ferrimagnetic", "net spin moment": 1.92, "spin moment of Ni": 1.32, "spin moment of Fe": 3.4}, "vCPU_hours": 6.0, "longest_run": "Our DFT code, PBEsol single point (14 atoms, 5×5×5 k-mesh, spin-polarised, light settings): 4.9 min on 4 vCPUs (Intel Xeon)"}, {"method": "PBEsol", "program": "VASP 6.6.1", "qualified_as": {"magnetic order": "its energy against the other sort of order wasn't established"}, "values": {"magnetic order": "ferrimagnetic", "net spin moment": 1.91, "spin moment of Ni": 1.33, "spin moment of Fe": 3.4}}, {"method": "revPBE", "program": "our DFT code", "qualified_as": {"magnetic order": "its energy against the other sort of order wasn't established"}, "values": {"magnetic order": "ferrimagnetic", "net spin moment": 2.0, "spin moment of Ni": 1.42, "spin moment of Fe": 3.6}, "vCPU_hours": 15, "longest_run": "Our DFT code, revPBE relaxation (14 atoms, 300 k-points, spin-polarised, 9 steps): 12 min on 16 vCPUs (Intel Xeon)"}, {"method": "RPBE", "program": "our DFT code", "values": {"magnetic order": "ferrimagnetic", "net spin moment": 2.0, "spin moment of Ni": 1.43, "spin moment of Fe": 3.62}, "vCPU_hours": 20, "longest_run": "Our DFT code, RPBE relaxation (28 atoms, 150 k-points, spin-polarised, 6 steps): 14 min on 16 vCPUs (Intel Xeon)"}], "GGAs with dispersion forces": [{"method": "BEEF-vdW", "program": "VASP 6.6.1", "values": {"magnetic order": "ferrimagnetic", "net spin moment": 2.0, "spin moment of Ni": 1.44, "spin moment of Fe": 3.64}}, {"method": "optB86b-vdW", "program": "VASP 6.6.1", "qualified_as": {"magnetic order": "its energy against the other sort of order wasn't established"}, "values": {"magnetic order": "ferrimagnetic", "net spin moment": 1.95, "spin moment of Ni": 1.35, "spin moment of Fe": 3.49}}, {"method": "optB88-vdW", "program": "VASP 6.6.1", "qualified_as": {"magnetic order": "its energy against the other sort of order wasn't established"}, "values": {"magnetic order": "ferrimagnetic", "net spin moment": 1.96, "spin moment of Ni": 1.36, "spin moment of Fe": 3.5}}, {"method": "PBE+D3", "program": "our DFT code", "qualified_as": {"magnetic order": "its energy against the other sort of order wasn't established"}, "caution": "Some of these results are doubtful; see the notes after them.", "values": {"magnetic order": "ferrimagnetic", "net spin moment": 1.96, "spin moment of Ni": 1.38, "spin moment of Fe": 3.5}, "vCPU_hours": 11, "longest_run": "Our DFT code, PBE+D3 relaxation (14 atoms, 300 k-points, spin-polarised, 10 steps): 6.5 min on 16 vCPUs (AMD EPYC)"}, {"method": "rev-vdW-DF2", "program": "VASP 6.6.1", "qualified_as": {"magnetic order": "its energy against the other sort of order wasn't established"}, "values": {"magnetic order": "ferrimagnetic", "net spin moment": 1.94, "spin moment of Ni": 1.35, "spin moment of Fe": 3.47}}, {"method": "revPBE+D3", "program": "our DFT code", "qualified_as": {"magnetic order": "its energy against the other sort of order wasn't established"}, "caution": "Some of these results are doubtful; see the notes after them.", "values": {"magnetic order": "ferrimagnetic", "net spin moment": 1.98, "spin moment of Ni": 1.4, "spin moment of Fe": 3.55}, "vCPU_hours": 9.5, "longest_run": "Our DFT code, revPBE+D3 relaxation (14 atoms, 5×5×5 k-mesh, spin-polarised, 11 steps): 4.1 min on 16 vCPUs (Intel Xeon)"}, {"method": "vdW-DF-cx", "program": "VASP 6.6.1", "qualified_as": {"magnetic order": "undecided"}, "values": {"magnetic order": "ferrimagnetic", "spin moment of Ni": 1.38, "spin moment of Fe": 3.37}}, {"method": "vdW-DF2", "program": "VASP 6.6.1", "values": {"magnetic order": "ferrimagnetic", "net spin moment": 1.96, "spin moment of Ni": 1.4, "spin moment of Fe": 3.54}}], "meta-GGAs": [{"method": "LAK", "program": "VASP 6.6.1", "values": {"magnetic order": "ferrimagnetic", "net spin moment": 2.0, "spin moment of Ni": 1.62, "spin moment of Fe": 3.91}}, {"method": "r²SCAN", "program": "our DFT code", "values": {"magnetic order": "ferrimagnetic", "net spin moment": 2.0, "spin moment of Ni": 1.55, "spin moment of Fe": 3.82}, "vCPU_hours": 2.4, "longest_run": "Our DFT code, r²SCAN single point (14 atoms, 72 k-points, spin-polarised, light settings): 2.1 min on 4 vCPUs (Intel Xeon)"}, {"method": "r²SCAN", "program": "VASP 6.6.1", "values": {"magnetic order": "ferrimagnetic", "net spin moment": 2.0, "spin moment of Ni": 1.56, "spin moment of Fe": 3.82}}, {"method": "r²SCAN", "program": "ABINIT 10.8.3", "qualified_as": {"magnetic order": "its energy against the other sort of order wasn't established"}, "values": {"magnetic order": "ferrimagnetic", "net spin moment": 2.0, "spin moment of Ni": 1.55, "spin moment of Fe": 3.81}}, {"method": "r²SCAN+D3", "program": "our DFT code", "caution": "Some of these results are doubtful; see the notes after them.", "values": {"magnetic order": "ferrimagnetic", "net spin moment": 2.0, "spin moment of Ni": 1.55, "spin moment of Fe": 3.81}, "vCPU_hours": 1.9, "longest_run": "Our DFT code, r²SCAN+D3 single point (14 atoms, 72 k-points, spin-polarised, light settings): 97 s on 4 vCPUs (Intel Xeon)"}, {"method": "r²SCAN+D4", "program": "our DFT code", "values": {"magnetic order": "ferrimagnetic", "net spin moment": 2.0, "spin moment of Ni": 1.56, "spin moment of Fe": 3.83}, "vCPU_hours": 3.7, "longest_run": "Our DFT code, r²SCAN+D4 relaxation (14 atoms, 5×5×5 k-mesh, spin-polarised, 27 steps): 6.1 min on 16 vCPUs (Intel Xeon)"}, {"method": "r²SCAN+rVV10", "program": "our DFT code", "values": {"magnetic order": "ferrimagnetic", "net spin moment": 2.0, "spin moment of Ni": 1.55, "spin moment of Fe": 3.81}, "vCPU_hours": 2.6, "longest_run": "Our DFT code, r²SCAN+rVV10 single point (14 atoms, 4×4×4 k-mesh, spin-polarised): 2.2 min on 4 vCPUs (Intel Xeon)"}], "functionals with a Hubbard U": [{"method": "PBE+U", "program": "our DFT code", "values": {"magnetic order": "ferrimagnetic", "net spin moment": 2.0, "spin moment of Ni": 1.67, "spin moment of Fe": 3.86}, "vCPU_hours": 1.4, "longest_run": "Our DFT code, PBE+U single point (28 atoms, 36 k-points, spin-polarised, light settings): 2.0 min on 4 vCPUs (Intel Xeon)"}, {"method": "r²SCAN+U", "program": "our DFT code", "values": {"magnetic order": "ferrimagnetic", "net spin moment": 2.0, "spin moment of Ni": 1.65, "spin moment of Fe": 3.96}, "vCPU_hours": 1.6, "longest_run": "Our DFT code, r²SCAN+U single point (28 atoms, 24 k-points, spin-polarised, light settings): 84 s on 4 vCPUs (Intel Xeon)"}, {"method": "PBEsol with its own U and V", "program": "our DFT code", "structure_from": "r²SCAN+U", "calculation": "linear response for U and V", "magnetic_order_of_its_ground_state": "ferrimagnetic", "values": {"spin moment of Fe": 3.9}, "vCPU_hours": 0.96, "longest_run": "Our DFT code, PBEsol+U+V self-consistent Hubbard parameters by DFPT with ground states and bands (14 atoms, 2×2×2 k-mesh, 4-point q-mesh, spin-polarised): 3.6 min on 16 vCPUs (Intel Xeon)"}, {"method": "r²SCAN with its own U and V", "program": "our DFT code", "structure_from": "r²SCAN+U", "calculation": "linear response for U and V in r²SCAN", "magnetic_order_of_its_ground_state": "ferrimagnetic", "values": {"spin moment of Fe": 4.02}, "vCPU_hours": 24, "longest_run": "Our DFT code, r²SCAN+U+V self-consistent Hubbard parameters by finite-difference linear response in the cell and a supercell, with ground states and bands (112 atoms, 1 k-point, spin-polarised): 24 min on 60 vCPUs (AMD EPYC)"}], "hybrid functionals": [{"method": "B3LYP", "program": "our DFT code", "values": {"magnetic order": "ferrimagnetic", "net spin moment": 2.0, "spin moment of Ni": 1.63, "spin moment of Fe": 3.94}, "vCPU_hours": 25, "longest_run": "Our DFT code, B3LYP single point (14 atoms, 48 k-points, spin-polarised): 27 min on 16 vCPUs (Intel Xeon)"}, {"method": "HSE06", "program": "our DFT code", "values": {"magnetic order": "ferrimagnetic", "net spin moment": 2.0, "spin moment of Ni": 1.67, "spin moment of Fe": 4.0}, "vCPU_hours": 13, "longest_run": "Our DFT code, HSE06 single point with band energies (14 atoms, 48 k-points, bands at 2 k-points, spin-polarised): 18 min on 16 vCPUs (AMD EPYC)"}, {"method": "HSE06+D3", "program": "our DFT code", "caution": "Some of these results are doubtful; see the notes after them.", "values": {"magnetic order": "ferrimagnetic", "net spin moment": 2.0, "spin moment of Ni": 1.66, "spin moment of Fe": 3.98}, "vCPU_hours": 15, "longest_run": "Our DFT code, HSE06 single point with band energies (14 atoms, 48 k-points, bands at 2 k-points, spin-polarised): 19 min on 16 vCPUs (AMD EPYC)"}, {"method": "HSEsol", "program": "our DFT code", "values": {"magnetic order": "ferrimagnetic", "net spin moment": 2.0, "spin moment of Ni": 1.65, "spin moment of Fe": 3.96}, "vCPU_hours": 18, "longest_run": "Our DFT code, HSEsol single point with band energies (14 atoms, 48 k-points, bands at 2 k-points, spin-polarised): 19 min on 16 vCPUs (AMD EPYC)"}, {"method": "PBE0", "program": "our DFT code", "values": {"magnetic order": "ferrimagnetic", "net spin moment": 2.0, "spin moment of Ni": 1.67, "spin moment of Fe": 4.0}, "vCPU_hours": 26, "longest_run": "Our DFT code, PBE0 single point with band energies (14 atoms, 48 k-points, bands at 2 k-points, spin-polarised): 34 min on 16 vCPUs (AMD EPYC)"}, {"method": "r²SCAN0", "program": "our DFT code", "values": {"magnetic order": "ferrimagnetic", "net spin moment": 2.0, "spin moment of Ni": 1.71, "spin moment of Fe": 4.07}, "vCPU_hours": 10, "longest_run": "Our DFT code, r²SCAN0 relaxation (14 atoms, 4×4×4 k-mesh, spin-polarised, 5 steps): 7.0 min on 16 vCPUs (Intel Xeon)"}, {"method": "r²SCANh", "program": "our DFT code", "values": {"magnetic order": "ferrimagnetic", "net spin moment": 2.0, "spin moment of Ni": 1.64, "spin moment of Fe": 3.94}, "vCPU_hours": 20, "longest_run": "Our DFT code, r²SCANh single point with band energies (14 atoms, 48 k-points, bands at 2 k-points, spin-polarised): 17 min on 16 vCPUs (AMD EPYC)"}]}, "without_a_value": [{"methods": ["rVV10 in VASP"], "why": "It gave no result. The electrons did not reach self-consistency."}, {"methods": ["SCAN in VASP"], "why": "Our set-up doesn't run it."}, {"methods": ["r²SCAN-L in VASP"], "why": "Our set-up doesn't run it."}, {"methods": ["OFR2 in VASP"], "why": "Our set-up doesn't run it."}], "notes_on_the_results": {"notes_on_several_methods": [{"methods": ["PBE+D3", "revPBE+D3", "r²SCAN+D3", "HSE06+D3"], "note": "D3's coefficients change steeply with this crystal's size, which may have given it a false cell, energy, modulus or magnetic order."}]}}